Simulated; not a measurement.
{"formula": "TlSrVO4", "space_group": "P2_12_12_1", "property": "Bader charges", "method": {"name": "r²SCAN, with Bader's analysis of the density", "program": "our DFT code", "known_error": "In our tests on over 100 crystals, our DFT code's and VASP's mean charges of an element differed by 0.01 e in the median, and by about 0.3 e at most, in perchlorates, where our DFT code's match a calculation with all the electrons."}, "notes": ["A Bader charge is not an oxidation state: in a salt it's usually smaller, and in an alloy it also counts how the atoms share the space.", "Our own script averages the atoms' charges, and gives any maximum of the density on a bond between two like atoms of a non-metal or metalloid to those atoms.", "The values leave out spin–orbit coupling.", "The remaining notes are on the crystal's structure and ground state.", "In our tests on thirteen oxides of pentavalent V, the gap in r²SCAN was from 13% narrower than the measured one to 30% wider, and more often wider."], "structure": {"cell": {"a": 5.863, "b": 7.572, "c": 10.01}, "sites": [["Tl", "4a", 0.0211, 0.0857, 0.422], ["Sr", "4a", 0.0234, 0.2508, 0.7949], ["V", "4a", 0.0155, 0.5319, 0.418], ["O", "4a", -0.001, 0.4486, 0.5776], ["O", "4a", 0.069, 0.7517, 0.4357], ["O", "4a", 0.238, 0.9923, 0.1643], ["O", "4a", 0.2459, 0.4504, 0.3329]], "relaxed_in": "r²SCAN", "starting_structure": "a measured one from the Crystallography Open Database"}, "values": {"mean_charges_e": {"Tl": 0.75, "Sr": 1.67, "V": 2.22, "O": -1.16}, "mean_basin_volumes_Å3": {"Tl": 25.9, "Sr": 16.9, "V": 7.2, "O": 15.3}}, "ground_state": {"method": "r²SCAN", "program": "our DFT code", "energy_above_hull_meV_per_atom": 0, "magnetic_order": "none"}, "run_times": {"this_property": ["Our DFT code, r²SCAN single point with Bader charges (28 atoms, 90 k-points): 26 s on 16 vCPUs (AMD EPYC)."]}}